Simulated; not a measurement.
{"formula": "ScHfCu2", "space_group": "P4/mmm", "property": "magnetic moments under pressure", "method": {"name": "r²SCAN, from cells of slightly less and more volume with the shape and atoms relaxed, at 0 K", "program": "dft", "known_error": "In our tests of r²SCAN on three strongly magnetic metals, the net moment's fall with pressure was within 12% of the measured one in two of them, but three times too small in YFe₂, and in 29 crystals whose d ln m/d ln V was 1 or more, another meta-GGA found no magnetic order in half, and typically differed by a factor of two in the rest."}, "notes": ["The values leave out spin–orbit coupling."], "caution": "The crystal's structure or ground state is in some doubt; see the notes after the results.", "structure": {"cell": {"a": 3.223, "c": 6.515}, "sites": [["Sc", "1a", 0, 0, 0], ["Hf", "1b", 0, 0, 0.5], ["Cu", "2h", 0.5, 0.5, 0.2622]], "relaxed_in": "r²SCAN", "starting_structure": "a calculated one from the Alexandria database"}, "values": {"log_moment_slope_with_log_volume": -1.29, "hydrostatic_bulk_modulus_GPa": 110}, "ground_state": {"method": "r²SCAN", "program": "dft", "energy_above_hull_meV_per_atom": 44, "magnetic_order": "ferromagnetic", "kind_of_order_is_decided_in_this_method": false}, "notes_on_the_results": {"notes": ["With 2% less and more volume (steps of 0.02 in ln V), and the shape and atoms relaxed, in the same magnetic order, the pressure changes by +2.29 and −2.11 GPa, which is a bulk modulus of 110 GPa. Each 1% of volume changes a by 0.34% and c by 0.31%.", "The integral of the spin density's size, which is 0.10 μB per atom, changes by +2.89% when squeezed and by −2.27% when stretched, so d ln m/d ln V is −1.29. The net moment changes by +0.014 and −0.014 μB per formula unit.", "The remaining notes are on the crystal's structure and ground state.", "The magnetic order is undecided, since the lowest states are too close to rank with confidence. DFT often gives a metal weak moments that the real one lacks, so this one's may not be real."]}, "run_times": {"this_property": ["r²SCAN relaxation in a fixed cell, 5 runs (4 atoms, 3,150 k-points, spin-polarised): from 17 s (1 step) to 37 s (3 steps) on 16 vCPUs, summing to 2.1 min."]}}